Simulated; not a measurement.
{"formula": "Mg2(BO3)F", "space_group": "Pnma", "property": "Seebeck coefficient against doping and temperature", "of": {"carriers": "holes"}, "method": {"name": "Boltzmann equation at a constant relaxation time, on r²SCAN's bands with spin–orbit coupling", "program": "The DFT code and BoltzTraP2 26.3.1", "known_error": "In our only tests with gaps over 1 eV in r²SCAN, on three oxides and TiCoSb, whose gaps reach 2.2 eV, it fell short of all 14 measured coefficients, typically by a third. Our checks add no k-points between the lines that a note describes, so a value can occasionally be off by several times what they show, above all where many bands cross near an edge, as in a supercell."}, "notes": ["Each mass is that of one parabolic band with as many holes and the same conductivity or Seebeck coefficient.", "The values without an axis are for grains of all orientations side by side.", "While one sign of carrier conducts, the coefficient depends on how the relaxation time changes with energy, and not on its length. The second set of values has scattering in proportion to the density of states, which in doped crystals missed measurements by more, nearly always falling short, and sometimes had the wrong sign.", "Doping only moves the Fermi level in the static crystal's bands, which is crude at 10²¹ per cm³. Phonon drag and polarons are left out, and whether the crystal can be so doped or so heated isn't calculated.", "The remaining notes are on the crystal's structure and ground state.", "The gap in r²SCAN is typically 20 to 30% too narrow, by our tests."], "caution": "Some of these results are doubtful; see the notes after them.", "values": {"net_doping_per_cm3": [1e+18, 1e+19, 1e+20, 1e+21], "seebeck_coefficient_microvolt_per_K": {"300 K": [826, 627, 429, 229], "600 K": [852, 653, 454, 253], "900 K": [867, 668, 470, 269]}, "seebeck_coefficient_with_scattering_by_density_of_states_microvolt_per_K": {"300 K": [824, 626, 428, 232], "600 K": [876, 678, 480, 281], "900 K": [897, 698, 500, 300]}, "seebeck_coefficient_by_axis_microvolt_per_K": {"a": {"300 K": [821, 622, 424, 224], "600 K": [849, 650, 451, 250], "900 K": [865, 666, 468, 267]}, "b": {"300 K": [815, 616, 418, 221], "600 K": [855, 656, 458, 258], "900 K": [878, 680, 481, 282]}, "c": {"300 K": [843, 645, 446, 243], "600 K": [857, 658, 460, 257], "900 K": [866, 668, 469, 268]}}, "conductivity_over_relaxation_time_1e18_per_ohm_m_s": {"300 K": [0.0032, 0.032, 0.32, 3.1], "600 K": [0.0025, 0.025, 0.25, 2.4], "900 K": [0.002, 0.02, 0.2, 2.0]}, "conductivity_over_relaxation_time_by_axis_1e18_per_ohm_m_s": {"a": {"300 K": [0.0061, 0.061, 0.6, 5.9], "600 K": [0.0046, 0.046, 0.46, 4.4], "900 K": [0.0037, 0.037, 0.37, 3.6]}, "b": {"300 K": [0.0011, 0.011, 0.11, 1.0], "600 K": [0.00084, 0.0084, 0.083, 0.81], "900 K": [0.00071, 0.0071, 0.071, 0.69]}, "c": {"300 K": [0.0023, 0.023, 0.23, 2.4], "600 K": [0.002, 0.02, 0.2, 2.0], "900 K": [0.0017, 0.017, 0.17, 1.6]}}, "fermi_level_below_the_valence_band_top_eV": {"300 K": [-0.2, -0.14, -0.08, -0.01], "600 K": [-0.43, -0.31, -0.19, -0.07], "900 K": [-0.68, -0.5, -0.32, -0.13]}, "conductivity_mass_in_electron_masses": {"300 K": [8.9, 8.9, 8.9, 9.1], "600 K": [11, 11, 11, 12], "900 K": [14, 14, 14, 14]}, "seebeck_mass_in_electron_masses": {"300 K": [13, 13, 13, 12], "600 K": [8.0, 8.0, 7.9, 7.5], "900 K": [6.0, 6.0, 6.0, 5.7]}, "highest_power_factor_over_relaxation_time_1e10_W_per_m_K2_s": {"300 K": 16, "600 K": 15, "900 K": 14}, "doping_at_that_power_factor_per_cm3": {"300 K": 1e+21, "600 K": 1e+21, "900 K": 1e+21}, "seebeck_coefficient_at_that_power_factor_microvolt_per_K": {"300 K": 229, "600 K": 253, "900 K": 269}, "gap_of_these_bands_eV": 5.41}, "structure": {"cell": {"a": 9.328, "b": 3.091, "c": 9.41}, "sites": [["Mg", "4c", 0.1017, 0.25, 0.1813], ["Mg", "4c", 0.1345, 0.25, 0.57], ["B", "4c", 0.173, 0.25, 0.87], ["O", "4c", 0.0285, 0.25, 0.8571], ["O", "4c", 0.2387, 0.25, 0.0025], ["O", "4c", 0.2569, 0.25, 0.7483], ["F", "4c", 0.0081, 0.25, 0.39]], "relaxed_in": "r²SCAN", "starting_structure": "a measured one from the Crystallography Open Database"}, "ground_state": {"method": "r²SCAN", "program": "dft", "energy_above_hull_meV_per_atom": 4, "magnetic_order": "none"}, "notes_on_the_results": {"notes": ["The holes are so heavy that they may hop rather than move in bands, which the calculation assumes.", "The bands have a gap of 5.41 eV, against a gap of 5.41 eV without spin–orbit coupling.", "Within 0.3 eV of their top, the valence bands have maxima at a point near k = (0, 0.34, 0.04) (2 valleys), at the zone-boundary point k = (0, 0.5, 0.5) (one valley, 0.02 eV lower), at a point near k = (0.5, 0.5, 0.17) (2 valleys, 0.16 eV lower) and at the zone-boundary point k = (0.5, 0.5, 0.5) (one valley, 0.16 eV lower). Here k is in the reciprocal axes of the conventional cell. Valleys with a barrier of under 15 meV between them count as one. Where two bands cross, the interpolation can make the crossing look like a valley.", "The sums count the calculated bands' states within 1.2 eV of the band edges, with BoltzTraP2's limit on the Fermi function's argument (fd._FD_XMAX) set to 60. For the second set, our script finds the mean squared velocity at each energy in bins of 0.005 meV, on up to eight randomly shifted k-meshes.", "BoltzTraP2 interpolated the bands from 464 k-points that symmetry leaves distinct, and misses further points near the edges by about 1 meV. The crystal's lattice planes lie up to 9.4 Å apart, so each k-point near a band edge was put on a line of 12 across the zone, at right angles to those planes. As a check, the sums were repeated with lines of half as many, and with a Fourier series that is smoother from one line to the next, each time with other random shifts. That changes the given tables of Seebeck coefficients and conductivities by 5% or less, with a coefficient's size taken as at least 86 μV/K and at most 500.", "The highest power factor is sought among the dopings of 10¹⁷ to 10²¹ per cm³ that give the coefficient the carriers' own sign, and leave the Fermi level within 0.5 eV of the gap. At 300, 600 and 900 K it is still rising at one of those limits."]}, "run_times": {"this_property": ["r²SCAN+SOC single point with band energies, 5 runs (28 atoms, 32 k-points): from 31 s (bands at 31 k-points) to 4.5 min (bands at 158 k-points) on 16 vCPUs, summing to 9.3 min.", "BoltzTraP2, band interpolation and Boltzmann transport, 3 runs (28 atoms, 14 bands): from 25 s (275 irreducible k-points) to 27 s (464 irreducible k-points) on 4 vCPUs (AMD EPYC), summing to 77 s.", "BoltzTraP2, band interpolation and search for valleys (28 atoms, 14 bands, 155 irreducible k-points): 3 s on 4 vCPUs (AMD EPYC).", "Together these used 2.6 vCPU-hours."]}}